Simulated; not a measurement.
{"formula": "Cu2ZnGeS4", "space_group": "I-42m", "property": "surface energy and band edges", "of": {"face": "(1 0 1)", "termination": "half a plane of Zn, with S at 0.62 Å beneath it as cut"}, "method": {"name": "r²SCAN on a slab", "program": "dft", "known_error": "In our r²SCAN tests on ten faces, ionisation energies were 0.8 eV too low on average and up to 1.7 (MgO and ZnO), and seven faces' affinities 0.4 eV off on average and up to 1.2; the surface energy is untested."}, "notes": ["The cut leaves half of one plane on each side, and a face that ends in a whole plane can have very different values.", "The cut breaks 6.4 Cu–S (2.28 Å) and 6.4 Zn–S (2.35 Å) bonds per nm², for the two new faces together.", "The slab is bare and stoichiometric. A learned potential (PET-OMat) chose its cut and starting positions, from which r²SCAN relaxed it, with its middle held. A reconstruction may have been missed.", "The remaining notes are on the crystal's structure and ground state.", "r²SCAN puts Cu's and Ag's filled d levels too high, so such a compound's gap is typically 0.6 to 1.1 eV too narrow, and can close."], "caution": "Some of these results are doubtful; see the notes after them.", "structure": {"cell": {"a": 5.28, "c": 10.626}, "sites": [["Cu", "4d", 0, 0.5, 0.25], ["Zn", "2a", 0, 0, 0], ["Ge", "2b", 0, 0, 0.5], ["S", "8i", 0.2422, 0.2422, 0.373]], "relaxed_in": "r²SCAN", "starting_structure": "a calculated one from the Materials Project", "slab": {"atoms": 80, "thickness_A": 23.6, "surface_cell": {"a": 5.28, "b": 11.87, "gamma": 90.0}}}, "values": {"surface_energy_J_per_m2": 0.72, "ionisation_energy_eV": 5.07, "electron_affinity_eV": 4.29, "gap_at_face_eV": 0.78, "tensile_surface_stress_averaged_over_directions_N_per_m": -0.4, "outer_atoms_move_out_from_slab_middle_A": {"Zn": -1.18}}, "ground_state": {"method": "r²SCAN", "program": "dft", "energy_above_hull_meV_per_atom": 0, "magnetic_order": "none"}, "notes_on_the_results": {"notes": ["Relaxing moves Zn atoms by up to 1.2 Å, so the values are of a face that has rearranged, and may no longer end as it was cut.", "A calculation of the band edges in HSE06 failed.", "Another cut of this face gives 0.65 J/m², as the mean of its two sides."]}, "run_times": {"this_property": ["The learned potential PET-OMat, screening and relaxations of candidate slabs, 4 runs (at most 128 atoms): from 41 s (1 face) to 3.8 min (13 faces) on 16 vCPUs (AMD EPYC), summing to 6.0 min.", "r²SCAN relaxation in a fixed cell, 8 runs (cell with vacuum): from 45 s (24 atoms, 25 k-points, 4 steps) to 18 min (80 atoms, 12 k-points, 4 steps) on 16 vCPUs (AMD EPYC), summing to 45 min.", "r²SCAN single point, 9 runs: from 11 s (8 atoms, 252 k-points) to 1.7 min (8 atoms, 1,584 k-points) on 4 vCPUs (AMD EPYC), summing to 5.3 min.", "r²SCAN single point, 16 runs: from 16 s (16 atoms, 120 k-points) to 7.0 min (80 atoms, 15 k-points, cell with vacuum) on 16 vCPUs, summing to 34 min.", "r²SCAN single point (80 atoms, 54 k-points, cell with vacuum): 6.7 min on 32 vCPUs (AMD EPYC).", "r²SCAN single point with band energies, 4 runs (cell with vacuum): from 75 s (32 atoms, 36 k-points, bands at 28 k-points) to 15 min (80 atoms, 18 k-points, bands at 18 k-points) on 16 vCPUs, summing to 32 min.", "r²SCAN single point with band energies, 2 runs (8 atoms, bands at 1 k-point): 4 s (5×5×5 k-mesh) and 4 s (147 k-points) on 4 vCPUs (AMD EPYC).", "HSE06 single point with band energies (8 atoms, 5×5×5 k-mesh, bands at 1 k-point): 34 s on 16 vCPUs (AMD EPYC).", "HSE06 single point, 3 runs (cell with vacuum): from 3.8 min (24 atoms, 9 k-points) to 20 min (48 atoms, 6 k-points) on 16 vCPUs (AMD EPYC), summing to 29 min.", "HSE06 single point, unfinished (48 atoms, 8 k-points, cell with vacuum): 5.0 h on 16 vCPUs (AMD EPYC).", "Together these used 123 vCPU-hours.", "These runs were for 6 cuts of its faces together."]}}